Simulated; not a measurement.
{"formula": "Zr4Fe2N", "space_group": "Fd-3m", "property": "a calculation that gave no result", "of": {"calculation": "the vibrations' shifts with pressure"}, "method": {"name": "the vibrations' shifts with pressure, for the crystal as relaxed in r²SCAN", "program": "dft"}, "notes": ["The remaining notes are on the crystal's structure and ground state.", "r²SCAN can give a metal moments that are too large, or that the real one lacks, and can choose the wrong order."], "caution": "The crystal's structure or ground state is in some doubt; see the notes after the results.", "structure": {"origin_choice": 2, "cell": {"a": 12.255}, "sites": [["Zr", "16c", 0, 0, 0], ["Zr", "48f", 0.441, 0.125, 0.125], ["Fe", "32e", 0.2064, 0.2064, 0.2064], ["N", "16d", 0.5, 0.5, 0.5]], "relaxed_in": "r²SCAN", "starting_structure": "a calculated one from the Materials Project"}, "ground_state": {"method": "r²SCAN", "program": "dft", "energy_above_hull_meV_per_atom": 55, "magnetic_order": "antiferromagnetic"}, "notes_on_the_results": {"notes": ["It was stopped before it finished.", "The remaining notes are on the crystal's structure and ground state.", "In its magnetic order, a distortion strains the crystal by up to 0.3% and shifts atoms by up to 0.03 Å, which is averaged out in the structure that is given."]}, "run_times": {"this_calculation": ["r²SCAN relaxation in a fixed cell, 6 runs (56 atoms, 96 k-points, spin-polarised): from 2.3 min (1 step) to 10 min (6 steps) on 16 vCPUs (AMD EPYC), summing to 41 min.", "r²SCAN finite-difference Γ-point phonons with their ground state, unfinished (56 atoms, 96 k-points, spin-polarised): 12 h on 16 vCPUs (AMD EPYC).", "Together these used 207 vCPU-hours."]}}